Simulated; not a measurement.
{"formula": "CsRb2SbSe4", "space_group": "I-4", "property": "band gap", "method": {"name": "HSE06, without phonons or spin–orbit coupling, but for the values that name the coupling", "program": "dft", "known_error": "In our tests on 150 semiconductors to which it gave 1 to 4 eV, HSE06 missed the measured gap by 0.3 eV on average, and was up to about 1 eV too narrow in ionic ones."}, "notes": ["The change that spin–orbit coupling makes to the gap is from HSE06 made self-consistent with it.", "In our tests on 16 gaps under 4 eV, HSE06 with the coupling was 0.2 eV narrower than measured on average, and it can be 1 eV narrower in an ionic crystal.", "Coordinates of k are in the reciprocal axes of the conventional cell."], "values": {"band_gap_eV": 2.66, "gap_type": "direct", "valence_top_at": "zone-boundary point k = (1, 0, 0)", "conduction_bottom_at": "zone-boundary point k = (1, 0, 0)", "least_direct_gap_eV": 2.66, "band_gap_with_spin_orbit_eV": 2.61, "least_direct_gap_with_spin_orbit_eV": 2.61}, "structure": {"cell": {"a": 8.912, "c": 8.427}, "sites": [["Cs", "2a", 0, 0, 0], ["Rb", "2b", 0, 0, 0.5], ["Rb", "2c", 0, 0.5, 0.25], ["Sb", "2d", 0, 0.5, 0.75], ["Se", "8g", 0.1551, 0.3281, 0.586]], "relaxed_in": "r²SCAN+rVV10", "starting_structure": "a calculated one from the Alexandria database"}, "ground_state": {"method": "r²SCAN+rVV10", "program": "dft", "energy_above_hull_meV_per_atom": 106, "band_gap_eV": 1.98, "band_gap_with_spin_orbit_eV": 1.93, "magnetic_order": "none"}, "run_times": {"this_property": ["HSE06 single point with band energies (8 atoms, 3×3×3 k-mesh, bands at 4 k-points): 17 s on 16 vCPUs (Intel Xeon).", "HSE06 single point (8 atoms, 16 k-points): 18 s on 16 vCPUs (Intel Xeon).", "HSE06+SOC single point (8 atoms, 16 k-points): 1.8 min on 16 vCPUs (Intel Xeon).", "Together these used 39 vCPU-minutes."]}}